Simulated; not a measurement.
{"step": "HCOOH* → HCO* + OH*", "covered_by": "(EtCp)*, 3 in the cell, or 1.8 a nm²", "abbreviations": {"EtCp": "ethylcyclopentadienyl, C7H9"}, "face": "Ru(10-15)", "about": "Part of a network of reactions for the thermal atomic layer deposition of Ru on itself. The slab was cut from the crystal at rev-vdW-DF2's lattice (a = 2.711, c = 4.276 Å), and is 7.2 Å thick, with its lowest 50% of atoms held. It has narrow (0001) terraces, between steps of both close-packed sorts. In rev-vdW-DF2's tests of this slab with Cl, CO and an adatom, a finer k-mesh than the energies' moved an energy of adsorption by up to 0.01 eV (0.6%), a wider cell (where the site was the same) by 0.01 eV (0.6%), and more held layers by 0.13 eV (7.0%), where the percentages are of those energies' mean size.", "method": "Plane-wave PAW DFT in our DFT code. rev-vdW-DF2 made the structures and vibrations, from starts that learned potentials proposed, and r²SCAN+rVV10, optB88-vdW and RPBE are single points on those structures. optB88-vdW is close kin to rev-vdW-DF2, so their agreement shows little. RPBE has no dispersion, so it binds large fragments too weakly, to the slab and to each other. A star marks what is adsorbed. Energies are electronic, with no zero-point energy unless they say so. PET-MAD ran with D3 dispersion. The slab is Ru100, with its lowest 50 atoms held, in a cell of 1.69 nm² by 25 Å, with a dipole correction. Its k-mesh is 2×2 shifted for structures and 2×2 shifted for energies, which are extrapolated from a Gaussian smearing of 0.2 eV. Each energy had a search for lower electronic states. rev-vdW-DF2's also tested for a magnet, and the other methods have spin only where it found one. In a bond or a structure the slab's atoms are marked (s) and the layer's (l), and z is from the slab's highest atom under the layer alone. Atoms count as bonded within 1.22 times the sum of their covalent radii plus 0.1 Å, and hollows of different stacking aren't told apart. Wavenumbers are with the slab held still, so by the reduced mass the stretch of a bond to one of its atoms is too low, by up to about half where that atom is much the lighter. The layer is held still too, so the stretch of a heavy atom's bond to one of its light atoms can be several times too low. The layer's copies are spectators, and whatever the equation names is added to them. Every structure has that same count, which stay whole on the slab but are arranged anew, and its energy is taken against the layer alone, as its own search arranged it, which needn't be the lowest way. What is added can squeeze the spectators into the rest of a small cell, which can cost more than on a wide face at this coverage. Only a metal atom that is added, bare or in a complex, may bond to spectators, and not if one of its ligands is their like. Any other bond to one counts as another species, and so as another step. Whether such a layer would form, or last at a process's temperature, isn't tested here. Each reactant and product is at its lowest found, in a cell of its own with the whole layer.", "the_layer_alone_in_rev-vdW-DF2": {"copies_by_their_bonds": {"C to 1 Ru (×4)": 2, "C to 1 Ru (×5)": 1}}, "search": "The learned potential PET-MAD began 18 scans and 40 guesses with the bonds half made, tried tops in 112 further arrangements of the spectators, and refined the lowest. DFT tried 3 of its lowest paths, and a lower one may exist. Moves between sites, of the spectators too, are taken to be faster than the step.", "known_errors": ["Against 15 barriers of small molecules on Ru, Rh, Ir and NiAl, derived from measurements (three are those of functionals that match molecular beams, one of them RPBE), the mean absolute error was 0.41 eV (46% of the mean size) in rev-vdW-DF2, 0.50 (55%) in r²SCAN+rVV10, 0.35 (39%) in optB88-vdW and 0.16 (18%) in RPBE. On average rev-vdW-DF2 put the 7 from the gas 0.56 eV (77%) too low, the 5 splittings on the surface 0.29 eV (31%) too low and the 3 recombinations 0.28 eV (22%) too high. In rev-vdW-DF2, 29 differences between them of over 0.2 eV (0.87 on average) were 58% off, and 86% had the right sign. So rev-vdW-DF2 missed our pass mark (0.2 eV and 25%, with differences under 50% off and 85% right in sign). RPBE met it. Trends between faces are barely tested. No measured case had a halogen, a precursor or a large ligand, or was on Mo or a silicide.", "That check is of clean faces. Among spectators only two values were checked, water's binding among O on Ru and CO's barrier to burning among O on Rh (with 0.44 of a layer, against the measured 0.5), and the mean absolute error was 0.18 eV (20% of the mean size) in rev-vdW-DF2, 0.33 (37%) in r²SCAN+rVV10, 0.18 (21%) in optB88-vdW and 0.27 (30%) in RPBE. These are too few for a pass.", "A lower arrangement may exist. A fragment that is no step's reactant has seldom had such a start.", "Of 161 random states and tops on covered faces, a search twice as long from another seed found one lower by over 0.1 eV for 29 (18%), by 1.12 eV at most, and only a higher one for 25. It found one for 1 of the 2 that had none.", "In 14 random cases with no spin in the narrower cells, VASP's r²SCAN+rVV10 gave the saddles' heights over their two ends within 0.008 eV of this program's on average (1.0% of their mean size), and 0.04 eV at worst."], "outcome": "The top is a saddle that was converged on DFT's forces, with a negative curvature along its mode. DFT relaxations from its two sides gave the structures before and after it. Those could stop at 0.05 eV/Å, so either may be a shelf and no true minimum.", "top_above_the_reactants_eV": {"covered": {"rev-vdW-DF2": 0.53, "r²SCAN+rVV10": 0.57, "optB88-vdW": 0.45, "RPBE": 0.57, "range": "0.12 eV, 23% of their mean size (0.12 eV without RPBE)"}, "clean": {"rev-vdW-DF2": 0.44, "r²SCAN+rVV10": 0.48, "optB88-vdW": 0.39, "RPBE": 0.43}}, "top_above_the_free_molecule_eV": {"covered": {"rev-vdW-DF2": -0.79, "r²SCAN+rVV10": -0.98, "optB88-vdW": -0.89, "RPBE": 0.22, "range": "1.20 eV, 167% of their mean size (0.19 eV without RPBE)", "signs": "differ, but only by RPBE's"}, "clean": {"rev-vdW-DF2": -0.87, "r²SCAN+rVV10": -1.12, "optB88-vdW": -0.9, "RPBE": -0.1}}, "top_above_the_products_eV": {"covered": {"rev-vdW-DF2": 1.28, "r²SCAN+rVV10": 1.43, "optB88-vdW": 1.26, "RPBE": 1.2, "range": "0.23 eV, 18% of their mean size (0.17 eV without RPBE)"}, "clean": {"rev-vdW-DF2": 1.48, "r²SCAN+rVV10": 1.64, "optB88-vdW": 1.36, "RPBE": 1.17}}, "reaction_energy_eV": {"covered": {"rev-vdW-DF2": -0.75, "r²SCAN+rVV10": -0.85, "optB88-vdW": -0.81, "RPBE": -0.63, "range": "0.22 eV, 29% of their mean size (0.10 eV without RPBE)", "signs": "agree"}, "clean": {"rev-vdW-DF2": -1.05, "r²SCAN+rVV10": -1.16, "optB88-vdW": -0.97, "RPBE": -0.74}}, "rise_of_the_top_from_the_clean_face_eV": {"rev-vdW-DF2": 0.08, "r²SCAN+rVV10": 0.14, "optB88-vdW": 0.01, "RPBE": 0.32, "range": "0.31 eV, 225% of their mean size (0.13 eV without RPBE)", "signs": "too near zero to tell"}, "rates": {"about": "By transition-state theory, at kT/h over the highest in free energy of the top and the two sides, with no tunnelling, diffusion or count of equivalent paths. Where two fragments meet, a constant is per site, and is to be multiplied by both coverages. The adsorbate's atoms vibrate harmonically on a rigid slab, with imaginary modes and those under 50 cm⁻¹ raised to that, which understates the entropy of what is loosely bound. They leave out the layer's own vibrations and the entropy of its arrangements.", "°C": [200, 300, 400], "forward": {"rev-vdW-DF2_zero_point_change_to_the_top_eV": -0.06, "rev-vdW-DF2_prefactor_over_the_top_at_300_°C_per_s": "7.5e+12", "log10_rate_constant_per_s": {"rev-vdW-DF2": [7.8, 8.8, 9.4], "r²SCAN+rVV10": [7.3, 8.4, 9.1], "optB88-vdW": [8.7, 9.5, 10.0], "RPBE": [7.4, 8.4, 9.1], "range": [1.4, 1.1, 0.9], "range_without_RPBE": [1.4, 1.1, 0.9]}}, "backward": {"rev-vdW-DF2_zero_point_change_to_the_top_eV": 0.02, "rev-vdW-DF2_prefactor_over_the_top_at_300_°C_per_s": "5.7e+12", "log10_rate_constant_per_s": {"rev-vdW-DF2": [-1.1, 1.3, 3.0], "r²SCAN+rVV10": [-2.7, 0.0, 1.9], "optB88-vdW": [-0.9, 1.5, 3.2], "RPBE": [-0.3, 2.0, 3.6], "range": [2.4, 2.0, 1.7], "range_without_RPBE": [1.8, 1.5, 1.3]}}, "from_the_gas": {"about": "Of an ideal gas that is trapped at every collision, and then either leaves or takes this step, on 15 sites a nm². It assumes a free way to where the path begins, which may be a ready hole in the layer, so the real chance may be orders of magnitude lower.", "collisions_per_site_and_s_at_10_Pa": [12000.0, 11000.0, 10000.0], "log10_chance_per_collision_if_the_way_in_is_free": {"rev-vdW-DF2": [0.0, 0.0, 0.0], "r²SCAN+rVV10": [0.0, 0.0, 0.0], "optB88-vdW": [0.0, 0.0, 0.0], "RPBE": [-6.2, -5.7, -5.3], "range": [6.2, 5.7, 5.3], "range_without_RPBE": [0.0, 0.0, 0.0]}}}, "in_rev-vdW-DF2": {"apart": {"HCOOH*": "O to 1 Ru (×2); C to 1 Ru", "HCO*": "C to 2 Ru; O to 1 Ru", "OH*": "O to 2 Ru"}, "along_the_path": {"before": {"eV_against_the_top_on_the_structures_mesh": -0.43, "parting_C2–O4_Å": 1.44, "bonded": "O to 1 Ru (×2); C to 1 Ru"}, "top": {"eV_against_the_top_on_the_structures_mesh": 0.0, "parting_C2–O4_Å": 2.0, "bonded": "O to 1 Ru (×2); C to 1 Ru"}, "after": {"eV_against_the_top_on_the_structures_mesh": -1.02, "parting_C2–O4_Å": 2.71, "bonded": "O to 1 Ru; C to 1 Ru; O to 2 Ru"}}, "at_the_top": {"bonds_to_the_slab_Å": {"O1–Ru(s)": [2.11], "C2–Ru(s)": [2.04], "O4–Ru(s)": [2.11]}, "own_bonds_Å": {"O1–C2": 1.27, "C2–H3": 1.11, "O4–H5": 0.98}, "bader_charge_e": -0.77, "bader_charges_e": {"O1": -1.11, "C2": 0.72, "H3": 0.07, "O4": -0.98, "H5": 0.52}, "work_function_eV": {"the_layer_alone": 3.8, "with_it": 3.95}, "wavenumbers_cm-1": "222i 74 87 193 337 358 409 467 527 713 875 1217 1359 2910 3530", "to_the_nearest_spectators_Å": ["O1–H(l) 2.60", "H5–H(l) 2.65", "O4–H(l) 2.78"], "structure_Å": "O1 0.00 0.00 2.00; C2 0.80 -0.97 1.85; H3 1.44 -1.26 2.70; O4 0.08 -2.83 1.84; H5 -0.86 -2.94 1.56; Ru(s) -0.49 0.35 -0.02; Ru(s) 0.94 -2.01 0.10; H(l) -0.69 2.48 2.42; H(l) -2.70 -1.03 1.54; H(l) 0.11 -5.39 2.93"}}, "notes": ["Some of the clean face's values are from a cell of another width."], "doubts": ["The barrier to getting through the layer from the gas has no estimate here, and may be what limits this step.", "Some of these results are doubtful; see the notes after them."], "notes_on_the_results": {"doubts": ["In rev-vdW-DF2 1 of 4 starts of HCOOH* didn't stay as they were. The lowest of those became COOH* + H*, 0.04 eV below the given state, which may be short-lived.", "In rev-vdW-DF2 1 of 5 starts of HCOOH* on the clean face didn't stay as they were. The lowest of those became COOH* + H*, 0.36 eV below the given state, which may be short-lived."]}, "run_times": ["a search for a fragment's layers with the learned potential PET-MAD (260 atoms): 8,901 s on 16 vCPUs (AMD EPYC).", "anneals by molecular dynamics, and relaxations with a learned potential, and not DFT (148 atoms): 145 s on one shared H100.", "relaxations with a learned potential, and not DFT (148 atoms): 2 s on one shared H100.", "rev-vdW-DF2 relaxation of a slab in our DFT code, 4 runs (148 atoms): 426 to 940 s each on 16 vCPUs (AMD EPYC).", "rev-vdW-DF2 single point on a slab in our DFT code, with a search for lower electronic states, 4 runs (148 to 153 atoms): 83 to 1,580 s each on 16 vCPUs (AMD EPYC, Intel Xeon).", "a search for a fragment's poses with the learned potential PET-MAD (105 atoms): 786 s on 16 vCPUs (AMD EPYC).", "a search for a step's saddles with the learned potential PET-MAD, 2 runs (105 to 153 atoms): 603 to 3,288 s each on 16 vCPUs (AMD EPYC).", "a search for a fragment's poses among spectators with the learned potential PET-MAD (153 atoms): 715 s on 16 vCPUs (Intel Xeon).", "rev-vdW-DF2 search for a saddle and its ends in our DFT code, with the learned potential PET-MAD choosing the steps (153 atoms): 2,593 s on 16 vCPUs (AMD EPYC).", "r²SCAN+rVV10 single point on a slab in our DFT code, with a search for lower electronic states, 2 runs (148 to 153 atoms): 321 to 333 s each on 16 vCPUs (AMD EPYC).", "optB88-vdW single point on a slab in our DFT code, with a search for lower electronic states, 2 runs (148 to 153 atoms): 111 to 184 s each on 16 vCPUs (AMD EPYC, Intel Xeon).", "RPBE single point on a slab in our DFT code, with a search for lower electronic states, 2 runs (148 to 153 atoms): 238 to 281 s each on 16 vCPUs (Intel Xeon).", "rev-vdW-DF2 force constants of an adsorbate by finite differences in our DFT code (153 atoms): 1,416 s on 16 vCPUs (AMD EPYC)."]}